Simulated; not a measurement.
{"formula": "K2PdCl4", "space_group": "P4/mmm", "property": "Bader charges", "method": {"name": "r²SCAN+rVV10, with Bader's analysis of the density", "program": "our DFT code", "known_error": "In our tests on over 100 crystals, our DFT code's and VASP's mean charges of an element differed by 0.01 e in the median, and by about 0.3 e at most, in perchlorates, where our DFT code's match a calculation with all the electrons."}, "notes": ["A Bader charge is not an oxidation state: in a salt it's usually smaller, and in an alloy it also counts how the atoms share the space.", "Our own script averages the atoms' charges, and gives any maximum of the density on a bond between two like atoms of a non-metal or metalloid to those atoms.", "The remaining notes are on the crystal's structure and ground state.", "In our tests on compounds of Rh, Ir, Pd, Pt or Au with oxygen or a halogen, the gap in r²SCAN+rVV10 was typically 30 to 50% narrower than HSE06's, which may itself be too wide."], "structure": {"cell": {"a": 7.002, "c": 4.008}, "sites": [["K", "2e", 0, 0.5, 0.5], ["Pd", "1a", 0, 0, 0], ["Cl", "4j", 0.2339, 0.2339, 0]], "relaxed_in": "r²SCAN+rVV10", "starting_structure": "a measured one from the Crystallography Open Database"}, "values": {"mean_charges_e": {"K": 0.86, "Pd": 0.63, "Cl": -0.59}, "mean_basin_volumes_Å3": {"K": 20.2, "Pd": 21.0, "Cl": 30.6}}, "ground_state": {"method": "r²SCAN+rVV10", "program": "our DFT code", "energy_above_hull_meV_per_atom": 0, "magnetic_order": "none"}, "notes_on_the_results": {"notes": ["The basins leave out 6% of the cell, where the density is under 0.001 electrons per bohr³."]}, "run_times": {"this_property": ["Our DFT code, r²SCAN+rVV10 single point with Bader charges (7 atoms, 192 k-points): 12 s on 4 vCPUs (AMD EPYC)."]}}